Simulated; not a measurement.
{"formula": "FeCoPt2", "space_group": "I4/mmm", "property": "Bader charges", "method": {"name": "r²SCAN, with Bader's analysis of the density", "program": "our DFT code", "known_error": "In our tests on over 100 crystals, our DFT code's and VASP's mean charges of an element differed by 0.01 e in the median, and by about 0.3 e at most, in perchlorates, where our DFT code's match a calculation with all the electrons."}, "notes": ["A Bader charge is not an oxidation state: in a salt it's usually smaller, and in an alloy it also counts how the atoms share the space.", "Our own script averages the atoms' charges, and gives any maximum of the density on a bond between two like atoms of a non-metal or metalloid to those atoms.", "Electrons between the atoms, as in an electride, count as an atom's unless the density has a maximum there.", "The values leave out spin–orbit coupling.", "The remaining notes are on the crystal's structure and ground state.", "r²SCAN can give a metal moments that are too large, or that the real one lacks, and can choose the wrong order."], "structure": {"cell": {"a": 3.83, "c": 7.447}, "sites": [["Fe", "2a", 0, 0, 0], ["Co", "2b", 0, 0, 0.5], ["Pt", "4d", 0, 0.5, 0.25]], "relaxed_in": "r²SCAN", "starting_structure": "a calculated one from the Alexandria database"}, "values": {"mean_charges_e": {"Fe": 0.87, "Co": 0.51, "Pt": -0.69}, "mean_basin_volumes_Å3": {"Fe": 9.7, "Co": 10.3, "Pt": 17.3}}, "ground_state": {"method": "r²SCAN", "program": "our DFT code", "energy_above_hull_meV_per_atom": 0, "magnetic_order": "ferromagnetic"}, "run_times": {"this_property": ["Our DFT code, r²SCAN single point with Bader charges (4 atoms, 3,888 k-points, spin-polarised): 78 s on 4 vCPUs (AMD EPYC)."]}}